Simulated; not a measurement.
{"film": "amorphous In–Ga–Zn oxide (In:Ga:Zn = 2:1:3)", "defect": "one added H", "method": "Plane-wave PAW DFT in VASP 6.6.1, with the potentials In_d, Ga_d_GW, Zn, O and H, at 450 eV, in a periodic amorphous cell of about 72 metal atoms, made self-consistent at the one k-point (¼, ¼, ¼). Each run begins with a rough one in PBEsol, which in a charged cell gives a BRMIX warning, as it starts from neutral atoms. Every run is a single point at a structure that r²SCAN relaxed in our DFT code, in a cell that a learned potential had quenched. A defect's structure is a minimum from a search about one site. It needn't be the lowest there, nor its charge the stable one. The cell has one defect for about 100 O, and a uniform background cancels any charge. Its O are matched to the perfect film's by the least movement, which also names any vacant site, and a distance from the defect is from the nearest of that site and its H. r²SCAN and LAK are meta-GGAs, and HSE06 is a screened hybrid. A quadrupole coupling, as NMR sees it, is C_Q = eQV_zz/h, where V_zz is the largest principal value in size of the electric field gradient at the nucleus, with the atoms at rest and no spin. η is that tensor's asymmetry, from 0 to 1, and near 1 the sign of C_Q means little. Q is 2.85783 for ²H, −25.58 for ¹⁷O, 772 for ¹¹⁵In, 107 for ⁷¹Ga and 122 for ⁶⁷Zn, in mb (Pyykkö, Mol. Phys. 116, 1328, 2018), the last good to 8%. The cores are frozen, so their polarisation is left out. The atoms described are any H, any hydroxyl's O, the nearest metal to any H on metal and, where electrons are trapped, the nearby metal or pair of metals whose spheres gain most s electrons in r²SCAN. Beside an H, those must also match the metals that hold the electrons in our DFT code. If that leaves no O or no metal, the most changed one is added, which is that within 4 Å whose 1s level the defect moves most, up or down. In, Ga and Zn count as bonded to O within 2.65, 2.35 and 2.5 Å, and to H within 2.45, 2.2 and 2.25, and H to O within 1.3.", "film's_making": "The film is modelled by 7 cubic, periodic and stoichiometric cells of 162 atoms, with no surface and no hydrogen of their own. A learned potential cooled each from a melt, at 10 K/ps from 1,900 to 700 K, at no pressure. 3 more of this film's cells were dropped for beginning to crystallise. r²SCAN relaxed the cells to zero pressure, though a cube keeps a shear stress of about 1 GPa, and aged them: it put a vacancy (neutral, and +2) or a proton at each O, or a hydride beside each metal atom, relaxed, undid that and relaxed again, and kept any form that was over 0.04 eV lower with no O–O or metal–metal bond. A wider search can still find lower ones. A sputtered or ALD film isn't made so, and its structure may differ.", "known_errors": "Against PySCF's r²SCAN with all electrons in 11 small molecules, the gradients at In, Ga and Zn were on average 10 to 12% too small with the usual potentials, and 2 to 4% with semicore ones, which free the next s and p shells. With either they were about 4% too small at O, and 3% too large at H. In four cells of amorphous InGaZnO₄, semicore potentials raised In's by 10%, Ga's by 9% and Zn's by 4%. No value here is corrected for that. In five defects' cells with the usual potentials, a cutoff of 600 eV or four k-points moved an element's in r²SCAN by under 1% on average. No larger cell was tried, and no second code has repeated a film.", "lab_check": "Against seven measured couplings of Zn, Ga and O in crystalline oxides and hydroxides, r²SCAN's median miss was 20%, which misses our bar of 15%, LAK's 20% and HSE06's 18%. r²SCAN's were 20 to 26% too small at three Ga, 43% at the one Zn, and up to 17% too large at three O. With semicore potentials, which we tried afterwards, its median miss was 18%. We found none at In or H, or in a film.", "series": "Quadrupole couplings: added H atoms in amorphous In–Ga–Zn oxide (In:Ga:Zn = 2:1:3)", "cell": {"name": "cell 7, site 161", "atoms_with_no_defect": "In24 Ga12 Zn36 O90", "side_Å": 12.76, "film's_density_g/cm³": 6.06}, "charge": "+1", "hydrogen_is": "a hydroxyl", "atoms_within_4_Å_of_the_defect_or_described_below,_by_their_numbers_in_this_cell,_xyz_in_Å": "H 162: 0.00 0.00 0.00; O 94: 0.44 -0.63 -0.63; O 150: -0.52 1.13 1.26; Zn 43: -0.48 -0.48 -2.41; Zn 63: -1.39 -0.56 2.00; Zn 44: -0.08 -2.56 -0.22; In 11: 2.68 0.03 0.14; O 96: 2.01 2.18 0.38; O 75: -0.86 -2.49 1.57; O 161: 2.18 -0.23 2.19; O 103: -2.50 -0.37 -1.83; In 20: 0.18 3.18 0.12; In 9: 1.32 1.68 2.44; Zn 36: -1.75 1.98 -2.22; O 113: -0.13 3.08 -1.92; O 97: -3.09 0.57 1.90; O 137: -0.74 1.10 -3.53; O 121: 3.25 -1.95 -0.01; O 111: 3.29 0.51 -1.81; In 21: -3.85 0.53 -0.09; In 0: -2.07 2.42 2.23; O 112: -1.83 -3.33 -1.02; Ga 30: -3.10 -2.08 -1.36", "about_this_form": ["The film doesn't go back once this defect is undone, so its changes include a lasting rearrangement."], "nuclei": [{"nucleus": "²H of atom 162", "is": "a hydroxyl's H", "neighbours_(and_how_many_O_each_metal_has)": "nearest O at 0.995 and 1.77 Å; its O has Zn at 2.00 Å (4 O), Zn at 2.04 Å (4 O), In at 2.46 Å (6 O)", "C_Q_MHz": {"r²SCAN": 0.207, "LAK": 0.206, "HSE06": 0.208}, "η": {"r²SCAN": 0.01, "LAK": 0.01, "HSE06": 0.01}}, {"nucleus": "¹⁷O of atom 94", "is": "a hydroxyl's O", "neighbours_(and_how_many_O_each_metal_has)": "Zn at 2.00 Å (4 O), Zn at 2.04 Å (4 O), In at 2.46 Å (6 O); H at 0.995 Å", "from_the_defect_Å": 1.0, "in_the_perfect_film": "Zn at 1.92 Å (4 O), Zn at 1.95 Å (4 O), In at 2.23 Å (6 O), Zn at 2.37 Å (5 O)", "moved_from_there_Å": 0.14, "in_the_perfect_film_in_r²SCAN": {"C_Q_MHz": 3.74, "η": 0.37}, "C_Q_MHz": {"r²SCAN": -4.4, "LAK": -4.63, "HSE06": -4.48}, "η": {"r²SCAN": 0.18, "LAK": 0.15, "HSE06": 0.2}}, {"nucleus": "⁶⁷Zn of atom 63", "is": "the most changed metal within 4 Å", "neighbours": "O at 1.96, 2.04, 2.04 and 2.05 Å; nearest metal In at 3.07 Å", "from_the_defect_Å": 2.5, "in_the_perfect_film": "O at 2.00, 2.05, 2.08, 2.09 and 2.37 Å; nearest metal Zn at 2.88 Å", "moved_from_there_Å": 1.13, "in_the_perfect_film_in_r²SCAN": {"C_Q_MHz": -16.1, "η": 0.46}, "C_Q_MHz": {"r²SCAN": -15.4, "LAK": -15.7, "HSE06": -15.9}, "η": {"r²SCAN": 0.53, "LAK": 0.53, "HSE06": 0.52}}], "other_atoms_within_4_Å": {"columns": "the atom (and its neighbours), its distance from the defect in Å, C_Q in MHz in the perfect film in r²SCAN, the same here in r²SCAN, LAK and HSE06, and η here in r²SCAN", "rows": ["O 150 (In3Zn) 1.77 -1.86 -1.74 -1.68 -1.76 0.31", "Zn 43 (4 O) 2.50 32.8 24.5 24.9 25.1 0.39", "Zn 44 (4 O) 2.57 24.2 -22.9 -23.3 -23.7 0.90", "In 11 (6 O) 2.69 170 292 291 309 0.32", "O 96 (In4) 2.99 2.01 2.68 2.48 2.79 0.14", "O 75 (Zn4) 3.07 2.05 2.16 2.17 2.15 0.74", "O 161 (In2Zn, was In2Zn2) 3.10 -2.86 -3.88 -3.69 -4.01 0.89", "O 103 (InGaZn3) 3.12 -1.07 0.59 0.48 0.70 0.73", "In 20 (6 O) 3.19 208 264 261 278 0.75", "In 9 (6 O) 3.24 -158 195 194 205 0.28", "Zn 36 (4 O) 3.45 49.2 50.9 51.5 51.9 0.78", "O 113 (In2Zn2) 3.63 -3.07 -3.15 -2.95 -3.31 0.88", "O 97 (In3Zn, was In3) 3.67 3.49 1.17 1.08 1.19 0.56", "O 137 (Zn4) 3.77 1.65 1.36 1.39 1.39 0.71", "O 121 (InGaZn) 3.79 4.83 4.80 4.43 5.03 0.34", "O 111 (InGaZn) 3.79 4.85 5.05 4.60 5.30 0.52", "In 21 (6 O) 3.89 213 171 169 179 0.61", "In 0 (6 O, was 5 O) 3.89 103 93 93 98 0.59", "O 112 (InGaZn2) 3.93 3.30 3.32 3.14 3.43 0.22", "Ga 30 (4 O) 3.98 -15.5 -15.6 -15.6 -16.4 0.85"]}, "run_times": ["r²SCAN ground state, with core levels and field gradients, in VASP, 2 runs (162 to 163 atoms): 465 to 553 s each on 16 vCPUs (Intel Xeon).", "LAK ground state, with core levels and field gradients, in VASP (163 atoms): 490 s on 16 vCPUs (AMD EPYC).", "HSE06 ground state, with core levels and field gradients, in VASP (163 atoms): 2,322 s on 16 vCPUs (AMD EPYC)."]}